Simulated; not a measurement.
{"formula": "K6PaO6", "space_group": "R-3", "property": "refractive index and optical absorption", "method": {"name": "r²SCAN by independent particles, moved to HSE06's gap, without excitons, local fields, phonons or spin–orbit coupling", "program": "dft", "known_error": "We have no test on magnets, and in our tests on 54 other crystals with direct gaps over 1.2 eV, it missed the refractive index measured below the gap by 3% on average."}, "notes": ["Spin–orbit coupling, which is left out, may change the gap and this spectrum.", "The onsets share the error of HSE06's gap. We have no test on such magnets, and in our tests on 44 magnetic insulators of 3d metals HSE06 missed the measured gap by 0.7 eV on average.", "Coordinates of k are in the reciprocal axes of the conventional cell.", "The remaining notes are on the crystal's structure and ground state.", "Few compounds of Pa have been made, so a missing competing phase is likelier than usual.", "The ground state's two gaps alone don't show whether spin–orbit coupling has inverted the bands.", "By the formula's charges, its anions' p bands have holes, which r²SCAN tends to spread too far. A real crystal would probably trap those, on single anions or between two, and so have a wider gap.", "r²SCAN can choose the wrong magnetic order, or give one to a crystal that really has none."], "caution": "Some of these results are doubtful; see the notes after them.", "values": {"refractive_index_at_long_wavelengths": 2.0, "electronic_permittivity": 4.02, "refractive_index_at_589_nm": 2.3, "refractive_index_at_589_nm_by_polarisation": {"across c": 1.93, "along c": 3.04}, "birefringence_at_long_wavelengths": 0.014, "birefringence_at_589_nm": 1.102, "abbe_number": null, "onset_of_direct_absorption_at_1_per_μm_eV": 0.8, "onset_above_band_gap_eV": 0.04, "onset_of_direct_absorption_at_10_per_μm_eV": 1.08, "direct_absorption_at_589_nm_per_μm": 13, "efficiency_of_an_ideal_solar_cell_0.5_μm_thick_by_direct_absorption_percent": 14.3}, "structure": {"cell": {"a": 10.199, "c": 8.385}, "sites": [["K", "18f", 0.0463, 0.2603, 0.6624], ["Pa", "3a", 0, 0, 0], ["O", "18f", 0.037, 0.1867, 0.1551]], "relaxed_in": "r²SCAN", "starting_structure": "a guess, made by putting other elements into another crystal's structure, and relaxing or resizing it with learned potentials"}, "ground_state": {"method": "r²SCAN", "program": "dft", "energy_above_hull_meV_per_atom": 23, "magnetic_order": "ferromagnetic", "kind_of_order_is_decided_in_this_method": false}, "notes_on_the_results": {"notes": ["Every transition is moved up by 0.61 eV, which makes the least direct gap 0.77 eV, as in HSE06. That is also its band gap, to within 0.02 eV.", "The transition across r²SCAN's least direct gap, at a point near k = (0.12, −0.04, 0.54), is forbidden or nearly so: its Kane energy 2|p|²/m is under 0.01 eV. No transition at that point up to 3.0 eV higher has a mean Kane energy of 1 eV.", "Some polarisation reaches 1 per μm at 0.79 eV, but from 0.86 to 1.01 eV none does, and only at 1.08 eV do they all. By axis, it is first reached at 0.79 eV across c and 1.08 eV along c. In between, the strongest absorption falls back to 0.05 per μm, at 0.98 eV.", "Up to 8 eV, the mean ε₂, smoothed by 0.1 eV, has 5 peaks, of which the lowest in energy and the most prominent are 2.4 at 1.1 eV, 2.4 at 2.1 eV, 4.9 at 2.9 eV and 3.1 at 5.8 eV.", "Light of 589 nm lies above the direct gap, so the index there is the real part of a complex one, which we haven't tested and which can change fast with the wavelength. The mean index doesn't rise from 656 nm to 486, where it is 2.28 and 1.94, so it has no Abbe number.", "The mean indices, the absorption, its onsets and the efficiency are from n and k averaged over the three principal polarisations, whose permittivities are the eigenvalues of the complex tensor. The electronic permittivity is the mean of those eigenvalues in the static limit, and so needn't be the mean index squared. At 589 nm the three polarisations have indices of 1.93, 1.93 and 3.04, and coefficients 4πk/λ of 2.0, 2.0 and 36 per μm. Where the polarisations differ much, a real film or powder can be far from their mean, depending on its grains' size and orientation.", "Sunlight (AM1.5G) offers 57.1 mA/cm² above the band gap of 0.76 eV, of which a film 500 nm thick on a mirror, with no reflection at its front, absorbs 33.5. With only the radiative loss of a perfect absorber with that gap, a film's efficiency would be 14.3%. That is as uncertain as the absorption near the edge.", "At photon energies where a polarisation has a negative ε₁ and an ε₂ under 0.05, it reflects light and hardly absorbs it, so its k counts as zero in the absorption, the onsets and the efficiency.", "The shift exceeds the gap that it corrects, so the strength of the absorption near the edge is uncertain. Where that absorption is strong, the index is uncertain too, even at long wavelengths. In a magnet one shift for all transitions is crude, and those within an ion's own shell, which colour many such crystals, are missing. With Pa, spin–orbit coupling could lower the edge by anything from almost nothing to about 1.2 eV, and no value from this spectrum is corrected for that. If p, d or f levels of Pa form a band edge, spin–orbit coupling mixes them, which can brighten a weak or forbidden transition, though not one that parity forbids, and can shrink the spread between polarisations. r²SCAN misplaces the f levels of Pa, so the transitions from or to them are unreliable.", "A weaker band lies below the main absorption, and the onset at 1 per μm may be either's.", "The remaining notes are on the crystal's structure and ground state.", "The magnetic order is undecided, since a rougher run with opposed spins, which are slight within the atomic spheres, ended near or below parallel spins and wasn't followed up."]}, "run_times": {"this_property": ["HSE06 single point with band energies, 2 runs (13 atoms, 28 k-points, spin-polarised): 88 s (bands at 3 k-points) and 3.5 min (bands at 14 k-points) on 16 vCPUs (AMD EPYC).", "PBEsol+U single point (13 atoms, 3×3×3 k-mesh, spin-polarised): 14 s on 4 vCPUs (Intel Xeon).", "HSE06 single point (13 atoms, 28 k-points, spin-polarised): 50 s on 16 vCPUs (AMD EPYC).", "r²SCAN single point with independent-particle optics, 2 runs (13 atoms, 160 k-points, spin-polarised): 19 s (1 k-point for the optics, 29 empty bands) and 2.1 min (62 empty bands, k·p interpolation between the k-points) on 16 vCPUs.", "Together these used 2.2 vCPU-hours."]}}